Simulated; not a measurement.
{"formula": "NbTe2", "space_group": "P-6m2", "property": "one free layer's structure and bands, and the energy to peel it off the crystal", "method": {"name": "r²SCAN+rVV10, with HSE06 for the gap that is marked so", "program": "dft", "known_error": "Layers with moments or a Hubbard U are all but untested against measurement, and in our tests of r²SCAN+rVV10 on others its exfoliation energies lay within the wide scatter of measurements for three crystals and 35% under the one measurement for a fourth, the gaps of 11 monolayers were on average a fifth narrower than tunnelling spectra give on a substrate (which itself narrows them), and the ionisation energies of three dichalcogenides were within 0.15 eV of the usual values on a substrate, so that with the narrow gaps their affinities came out 0.4 to 0.6 eV too large, while wide-gap BN's ionisation energy was 1.5 eV too small. Those tests were all without HSE06."}, "notes": ["The layer's other figures leave out spin–orbit coupling.", "The shortest contact between the crystal's layers is Te–Te.", "The layer was relaxed with about 14 Å of vacuum between its images, keeping its symmetry, and wasn't tested for distortions or unstable vibrations. Its cell is converged to about 0.3% by its stress, with any steps made between relaxations in fixed cells.", "The space group and the ground state are the bulk crystal's, as are the sizes of the errors in the later notes, though their warnings about the method hold for the layer too.", "The remaining notes are on the crystal's structure and ground state.", "r²SCAN+rVV10 can give a metal moments that are too large, or that the real one lacks, and can choose the wrong order."], "caution": "Some of these results are doubtful; see the notes after them.", "structure": {"free_layer": {"layer_group_in_its_standard_setting": "p-6m2", "cell": {"a": 3.702, "b": 3.702, "gamma": 120.0}, "columns": ["element", "x", "y", "height_Å", "moment_within_its_sphere_μB"], "atoms": [["Nb", 0.0, 0.0, 0.0, 0.69], ["Te", 0.6667, 0.3333, -1.829, -0.02], ["Te", 0.6667, 0.3333, 1.829, -0.02]], "relaxed_in": "r²SCAN+rVV10"}, "bulk_crystal": {"cell": {"a": 3.709, "c": 27.707}, "sites": [["Nb", "1a", 0, 0, 0], ["Nb", "1d", "1/3", "2/3", 0.5], ["Nb", "2g", 0, 0, 0.249], ["Te", "2g", 0, 0, 0.4343], ["Te", "2h", "1/3", "2/3", 0.0656], ["Te", "2i", "2/3", "1/3", 0.1838], ["Te", "2i", "2/3", "1/3", 0.315]], "relaxed_in": "r²SCAN+rVV10", "starting_structure": "a calculated one from the Open Quantum Materials Database"}}, "values": {"exfoliation_energy_meV_per_Å2": 22.3, "exfoliation_energy_meV_per_atom": 89, "layer_band_gap_eV": 0.09, "layer_gap_is_direct": false, "layer_least_direct_gap_within_one_spin_eV": 0.69, "layer_valence_top_at": "K", "layer_conduction_bottom_at": "a point 0.8 of the way from Γ to M", "layer_band_gap_hse06_eV": 0.41, "layer_band_gap_with_spin_orbit_eV": 0.0, "layer_ionisation_energy_eV": 5.19, "layer_electron_affinity_eV": 5.1, "layer_magnetic_order": "ferromagnetic", "layer_net_moment_μB_per_formula_unit": 1.0, "layer_thickness_between_outermost_nuclei_Å": 3.66, "layer_strain_when_freed_percent": -0.2, "layer_spacing_in_the_crystal_Å": 6.93, "shortest_contact_between_layers_Å": 3.91}, "ground_state": {"method": "r²SCAN+rVV10", "program": "dft", "energy_above_hull_meV_per_atom": 0, "magnetic_order": "ferrimagnetic", "kind_of_order_is_decided_in_this_method": false}, "notes_on_the_results": {"notes": ["The edges of the layer's gap belong to opposite spins.", "Where the edges lie is less sure than the gap, since other valleys may come close.", "In HSE06, by the DFT code, at the same positions and without spin–orbit coupling, the layer's gap is 0.41 eV. The crystal's gap in HSE06 is zero.", "In the DFT code's r²SCAN+rVV10, the layer's gap is none, or under 0.05 eV, with spin–orbit coupling and 0.09 eV without. The run with the coupling was started with the spins along the layer's normal. The coupling may have inverted the bands, which wasn't tested.", "The free layer keeps the order of spins that it has within the crystal, though the crystal as a whole is ferrimagnetic, and no other was tried.", "r²SCAN can give a metal moments that the real one lacks, so the layer's may be false, and so may the gap that it has with them.", "The remaining notes are on the crystal's structure and ground state.", "The magnetic order is undecided, since the lowest states are too close to rank with confidence.", "Spin–orbit coupling takes the ground state's density of states at the Fermi level from 0.43 to 0.51 per eV per atom."]}, "run_times": {"this_property": ["r²SCAN+rVV10 single point, 6 runs (12 atoms, 675 k-points, spin-polarised): 22 s to 3.3 min each on 16 vCPUs, summing to 9.4 min.", "r²SCAN+rVV10 single point, 4 runs (3 atoms, 225 k-points, spin-polarised, cell with vacuum): 17 to 21 s each on 4 vCPUs (Intel Xeon), summing to 77 s.", "r²SCAN+rVV10 relaxation in a fixed cell, 9 runs (3 atoms, 225 k-points, spin-polarised, cell with vacuum): from 11 s (5 steps) to 27 s (4 steps) on 4 vCPUs, summing to 3.3 min.", "r²SCAN+rVV10 single point with band energies, 2 runs (3 atoms, 225 k-points, bands at 110 k-points, spin-polarised, cell with vacuum): 11 to 22 s each on 16 vCPUs.", "r²SCAN+rVV10 single point with band energies, 5 runs (3 atoms, spin-polarised, cell with vacuum): from 10 s (162 k-points, bands at 14 k-points) to 32 s (225 k-points, bands at 47 k-points) on 4 vCPUs, summing to 1.9 min.", "HSE06 single point with band energies, 2 runs (spin-polarised): 26 s (3 atoms, 72 k-points, bands at 2 k-points, cell with vacuum) and 3.4 min (12 atoms, 64 k-points, bands at 5 k-points) on 16 vCPUs.", "HSE06 single point with band energies (12 atoms, 64 k-points, bands at 5 k-points, spin-polarised): 64 s on 32 vCPUs (Intel Xeon).", "PBEsol+U single point, 7 runs (16 k-points, spin-polarised): from 6 s (3 atoms, cell with vacuum) to 24 s (12 atoms) on 4 vCPUs (Intel Xeon), summing to 1.8 min.", "HSE06 single point (3 atoms, 72 k-points, spin-polarised, cell with vacuum): 20 s on 16 vCPUs (Intel Xeon).", "PBEsol+U search for the lowest filling of the orbitals (12 atoms, 16 k-points, spin-polarised, light settings): 50 s on 4 vCPUs (Intel Xeon).", "r²SCAN+rVV10+SOC single point with band energies (3 atoms, 162 k-points, bands at 14 k-points, cell with vacuum): 33 s on 4 vCPUs (Intel Xeon).", "Together these used 5.0 vCPU-hours."]}}